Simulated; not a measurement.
{"formula": "Sr6AlIr2O12", "space_group": "C2/m", "property": "lattice thermal conductivity", "of": {"temperature_K": 300}, "method": {"name": "the phonons' Boltzmann equation with three-phonon, four-phonon and isotope scattering but none by electrons or spins, and wave-like tunnelling between branches, on forces from r²SCAN", "program": "The DFT code, phono3py 4.13 and FourPhonon 1.3, with our own scripts for the force constants", "known_error": "In our test of r²SCAN near 300 K on 44 crystals that are bonded in three dimensions, it lay typically 13% above single crystals' measured values and 50% above polycrystals', and one in ten was off by a factor of 2. None of those was a metal or a magnet, or held hydrogen."}, "notes": ["The crystal is taken as perfectly ordered, and any mixing of its elements on one kind of site, as in a solid solution, would usually lower the conductivity, and greatly if their masses differ widely.", "The conductivity is a mean over directions, for the perfect lattice as it is at 0 K, whether or not that survives to this temperature.", "The force constants were fitted to the forces in 70 randomly displaced supercells, without the long-range forces of Born charges, which need a gap.", "The forces are those of the ferromagnetic state that was calculated, at 0 K. Heat that the spins carry is left out, and so is their scattering of phonons. That scattering would lower the lattice's part, above all where the spins are disordered.", "In r²SCAN the crystal has no gap, or one of under 0.1 eV. Heat that electrons carry, which is most of a good metal's, is left out, and so is their scattering of phonons. In our test, InAs, InSb and black phosphorus, whose calculated gaps are under 0.1 eV, came within 13% of their measured conductivities. Cu, TiC and θ-TaN came within 15% of the lattice's part in published calculations that have that scattering, but W was 4 times as high. Al was about 2 to 3.5 times as high as published even without it. TiN, HfN, TaC and NbC, which were checked for their high values, were 4 to 9 times as high as published lattice parts.", "The strongest bonds set the cubic forces' share, which says little of a loosely held atom.", "The carriers' medians are weighted by the heat that each mode carries, and that of the free path needn't be the product of the other two. These medians follow whichever modes still carry the heat, so more scattering can raise them.", "Branches are counted from the lowest at each wavevector.", "The phonons' mesh has 294 wavevectors, and a listed mode's share of the heat is that of all its equivalent wavevectors together. The modes nearest Γ also stand for the longer waves that the mesh misses, so their shares, and those of the lowest frequencies, depend on the mesh.", "Tunnelling between branches is in the conductivity, and is left out of the shares of the heat and of the medians.", "This cell is nearly made up of copies of a smaller one, whose branches it folds together, so tunnelling's share isn't settled. In our test, on structures that a learned potential relaxed and with its forces, practically pure MgO, Si and AlN in cells of 16 to 64 atoms got 11 to 25% less conductivity than in their own cells, and up to 22% of it counted as tunnelling, against under 1%.", "An element's sites are numbered in the order in which the structure lists them.", "The heat capacity and the diffusivity too are the vibrations' alone.", "The supercells' electrons are smeared by 0.2 eV, which weakens any anomaly that comes from the Fermi surface.", "Wavevectors q are in the reciprocal axes of the conventional cell.", "The values leave out spin–orbit coupling.", "The remaining notes are on the crystal's structure and ground state.", "Without a U, r²SCAN can turn an insulating oxide or halide with moments into a metal.", "The magnetic orders were compared without spin–orbit coupling, which is strong on Ir, and can change which is lowest.", "r²SCAN can give a metal moments that are too large, or that the real one lacks, and can choose the wrong order."], "caution": "The crystal's structure or ground state is in some doubt; see the notes after the results.", "values": {"conductivity_W_per_m_K": 3.6, "conductivity_by_axis_W_per_m_K": {"a": 3.1, "b": 4.2, "c": 3.2}, "principal_conductivities_W_per_m_K": [3.1, 3.4, 4.2], "isotopically_pure_conductivity_W_per_m_K": 3.6, "conductivity_in_100_nm_grains_W_per_m_K": 2.6, "conductivity_by_axis_within_one_100_nm_grain_W_per_m_K": {"a": 2.3, "b": 3.1, "c": 2.2}, "frequency_below_which_heat_is_carried_in_100_nm_grains_cm-1": {"50%": 69, "90%": 200}, "percent_of_heat_by_the_lowest_three_branches_in_100_nm_grains": 70, "lattice_thermal_diffusivity_mm2_per_s": 1.4, "isochoric_heat_capacity_MJ_per_m3_K": 2.54, "heat_carriers": {"median_free_path_nm": 39, "median_speed_km_per_s": 3.1, "median_lifetime_ps": 11, "percent_of_heat_capacity_that_carries_half_the_heat": 0.43}, "frequency_below_which_heat_is_carried_cm-1": {"50%": 60, "90%": 152}, "percent_of_heat_by_frequency_cm-1": {"0 to 50": 42, "50 to 100": 40, "100 to 150": 8, "150 to 200": 3, "200 to 250": 1, "250 to 300": 1, "over 300": 4}, "percent_of_heat_by_branch": {"1": 23, "2": 28, "3": 27, "4": 3, "5": 2, "6": 1, "7 to 63": 16}, "modes_that_carry_the_most_heat": [{"branch": 3, "at": "q = (1/3, 0, 0)", "equivalent_wavevectors": 2, "frequency_cm-1": 43, "speed_km_per_s": 5.6, "lifetime_ps": 23, "percent_of_heat": 3.8}, {"branch": 3, "at": "q = (0, 1/7, 1/7)", "equivalent_wavevectors": 4, "frequency_cm-1": 66, "speed_km_per_s": 5.2, "lifetime_ps": 13, "percent_of_heat": 3.7}, {"branch": 3, "at": "q = (1/3, 0, −1/7)", "equivalent_wavevectors": 2, "frequency_cm-1": 47, "speed_km_per_s": 5.6, "lifetime_ps": 22, "percent_of_heat": 3.6}, {"branch": 3, "at": "q = (1/3, 1/7, 0)", "equivalent_wavevectors": 4, "frequency_cm-1": 68, "speed_km_per_s": 5.5, "lifetime_ps": 11, "percent_of_heat": 3.5}, {"branch": 3, "at": "q = (0, 0, 1/7)", "equivalent_wavevectors": 2, "frequency_cm-1": 46, "speed_km_per_s": 5.9, "lifetime_ps": 17, "percent_of_heat": 3.1}, {"branch": 3, "at": "q = (1/3, 1/7, −1/7)", "equivalent_wavevectors": 4, "frequency_cm-1": 69, "speed_km_per_s": 5.3, "lifetime_ps": 10, "percent_of_heat": 3.0}, {"branch": 3, "at": "q = (0, 1/7, 0)", "equivalent_wavevectors": 2, "frequency_cm-1": 50, "speed_km_per_s": 5.5, "lifetime_ps": 14, "percent_of_heat": 2.8}, {"branch": 2, "at": "q = (0, 0, 1/7)", "equivalent_wavevectors": 2, "frequency_cm-1": 25, "speed_km_per_s": 3.3, "lifetime_ps": 50, "percent_of_heat": 2.8}], "heat_capacity_weighted_anharmonic_linewidth_percent_of_frequency": 2.9, "cubic_forces_at_classical_thermal_displacements_percent_of_harmonic": 15, "four_phonon_percent_of_heat_carrying_phonons_scattering": 9, "tunnelling_percent_of_conductivity": null}, "structure": {"cell": {"a": 16.41, "b": 5.459, "c": 6.862, "beta": 113.42}, "sites": [["Sr", "4i", 0.1132, 0, 0.7031], ["Sr", "4i", 0.2107, 0, 0.2906], ["Sr", "4i", 0.4521, 0, 0.7124], ["Al", "2a", 0, 0, 0], ["Ir", "4i", 0.3342, 0, 1.0003], ["O", "4e", 0.25, 0.25, 0], ["O", "4i", 0.0512, 0, 0.309], ["O", "4i", 0.2813, 0, 0.6766], ["O", "4i", 0.3892, 0, 0.3226], ["O", "8j", 0.082, 0.2469, -0.0001]], "relaxed_in": "r²SCAN", "starting_structure": "a guess, made by putting other elements into another crystal's structure, and relaxing or resizing it with learned potentials"}, "ground_state": {"method": "r²SCAN", "program": "dft", "energy_above_hull_meV_per_atom": 0, "magnetic_order": "ferromagnetic", "kind_of_order_is_decided_in_this_method": false}, "notes_on_the_results": {"notes": ["The direction of the lowest principal value lies 25° from a.", "The conductivity would be 11% higher without four-phonon scattering, and 1% lower in the relaxation-time approximation.", "Our own correction for the longest sound waves, which phono3py's mesh samples poorly, gives 17% of the conductivity.", "The grains' walls are taken to scatter every phonon. The conductivity in grains includes 0.40 W/(m K) of tunnelling, which was calculated again with the walls' scattering added to the modes' widths. The values by axis within one grain include tunnelling.", "Tunnelling isn't calculated again for the mean values without four-phonon scattering and with one isotope of each element, but is held at 0.40 W/(m K).", "By the fitted force constants, the lowest optical mode at Γ is 93 cm⁻¹, with 57% of its kinetic energy on Sr (32% on Sr2 and 20% on Sr1) and 35% on O (12% on O1); and the lowest mode of the waves that double the cell, at the zone-boundary point q = (1, 0, 0), is 45 cm⁻¹, with 73% of its kinetic energy on O (53% on O1 and 17% on O5) and 19% on Ir. A mode can be low because its atoms are heavy, so these shares needn't show which atom is held most loosely. But a separate calculation by frozen waves gave 57 cm⁻¹ for the lowest mode of the waves that double the cell. So at least one of the two calculations is off there, and the conductivity may be too.", "A separate calculation of its harmonic spectrum, by frozen waves, found no imaginary mode at its own wavevectors.", "The remaining notes are on the crystal's structure and ground state.", "The magnetic order is undecided, since the lowest states are too close to rank with confidence.", "Spin–orbit coupling takes the ground state's density of states at the Fermi level from 0.06 to 0.16 per eV per atom."]}, "run_times": {"this_property": ["Drawing of randomly displaced supercells: 2 s on 4 vCPUs (AMD EPYC).", "r²SCAN single point, 74 runs (spin-polarised): from 31 s (63 atoms, 18 k-points) to 4.3 min (105 atoms, 40 k-points) on 16 vCPUs (AMD EPYC), summing to 1.9 h.", "phono3py and FourPhonon, phonon Boltzmann transport with three-phonon scattering and randomly sampled four-phonon processes, after a fit of force constants to given forces (21 atoms, 294 three-phonon q-points): 8.4 min on 16 vCPUs (AMD EPYC).", "Together these used 32 vCPU-hours."]}}